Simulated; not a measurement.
{"formula": "Ca2Ni3PdSb4", "space_group": "P-4m2", "property": "orbital make-up of the electronic states", "method": {"name": "r²SCAN, with Löwdin's projections of the states", "program": "our DFT code", "known_error": "In our tests on 61 crystals, our DFT code and VASP agreed within 0.05 eV on a centre and 1 point on a share nine times in ten, but another choice of orbitals often changes a share by 10 to 60% of itself, and typically moves a centre by 0.1 eV, or by 0.3 for an early metal's d and 0.7 for a metal's p."}, "notes": ["Our DFT code projects the states on free atoms' orbitals, made orthogonal by Löwdin's method, and our own script averages over energy, so counts and shares are approximate.", "A shell's centre is the mean energy of the middle 80% of its filled states, over all its element's atoms, and its marks are the means around their 10% and 90% points. Its count includes its share of the bonds, so a formally empty shell has one too.", "Energies are from the Fermi level, and states are counted down to −12 eV, or −17 for Sb 5s and Sb 5p. A shell may have gaps between its marks, so its centre is a mean and needn't be a level. Weight in a distant band can pull a mark far out, and the centre too.", "Densities of states are of both spins, and are converged to about 5%, except beside narrow peaks and in dips. Those at the Fermi level are averaged over about 0.1 eV, so beside a steep edge they take in its tail.", "The rest of the states lies in shells that aren't named, such as most elements' outer s, or in no orbital, as between the atoms. Most metals' empty p shells aren't projected on, so their neighbours' counts and shares take in part of that weight.", "The empty d shell of Ca is projected on for the shares, and not for the counts.", "The d shell of Ca is wide enough to take in part of the neighbours' states, so its weight at the Fermi level can be too high.", "These states are calculated without spin–orbit coupling, which would split Sb 5p."], "values": {"filled_shells": {"Ni 3d": {"electrons_per_atom": 9.0, "centre_eV": -1.88, "lower_mark_eV": -3.3, "upper_mark_eV": -0.8}, "Pd 4d": {"electrons_per_atom": 9.4, "centre_eV": -3.43, "lower_mark_eV": -4.8, "upper_mark_eV": -1.7}, "Sb 5s": {"electrons_per_atom": 1.7, "centre_eV": -9.9, "lower_mark_eV": -11.7, "upper_mark_eV": -4.5}, "Sb 5p": {"electrons_per_atom": 3.9, "centre_eV": -3.62, "lower_mark_eV": -6.1, "upper_mark_eV": -0.8}}, "states_at_the_fermi_level_per_eV_per_atom": 0.51, "mean_states_per_eV_per_atom_in_ranges_from_the_fermi_level": {"−1.5 to 0 eV": 0.86, "−0.3 to 0 eV": 0.6, "0 to 0.3 eV": 0.42, "0 to 1.5 eV": 0.35}, "shares_at_the_fermi_level_percent": {"Ni 3d": 37, "Sb 5p": 32, "Ca 3d": 11, "Pd 4d": 7, "Sb 5s": 5, "the rest": 8}, "states_at_the_fermi_level_per_eV_per_atom_of_its_element": {"Ca 3d": 0.28, "Ni 3d": 0.63, "Pd 4d": 0.33, "Sb 5s": 0.065, "Sb 5p": 0.41}}, "structure": {"cell": {"a": 4.464, "c": 10.219}, "sites": [["Ca", "2g", 0, 0.5, 0.2417], ["Ni", "1a", 0, 0, 0], ["Ni", "2g", 0, 0.5, 0.6212], ["Pd", "1b", 0.5, 0.5, 0], ["Sb", "1c", 0.5, 0.5, 0.5], ["Sb", "1d", 0, 0, 0.5], ["Sb", "2g", 0, 0.5, 0.8639]], "relaxed_in": "r²SCAN", "starting_structure": "a calculated one from the Alexandria database"}, "ground_state": {"method": "r²SCAN", "program": "our DFT code", "energy_above_hull_meV_per_atom": 36, "magnetic_order": "none"}, "notes_on_the_results": {"notes": ["Within 1.5 eV of the Fermi level the density of states, per eV and atom and averaged over about 0.1 eV, is highest (1.69) at −1.45 eV. It stays above half of that from −2.48 to −1.12 eV, which reaches beyond those 1.5 eV. Within 1.5 eV of the Fermi level it is lowest (0.21) at the upper end of that range."]}, "run_times": {"this_property": ["Our DFT code, r²SCAN single point with density of states, 2 runs (10 atoms, 256 k-points, 1,575-point k-mesh for the density of states): 38 to 42 s each on 16 vCPUs (AMD EPYC).", "Of these, the runs added for the analysis of the shells (methods run: r²SCAN) used 10 vCPU-minutes.", "Of these, the runs added for the analysis of the Fermi level (methods run: r²SCAN) used 11 vCPU-minutes.", "A calculation may also rest on runs that weren't added for it."]}}